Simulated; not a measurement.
{"subject": "A step of wet etching: the Si–N bond of Si(NH₂)₃–NHSiH₃, attacked in water by acetic acid, with 3 further water molecules", "context": "The cluster is a free molecule that stands for one site of silicon nitride, with no lattice to hold it. The etchant is met in etchants and developers with acetic acid. Clusters and etchants are crossed systematically, so this needn't be a workable etch, and one step's rate isn't a film's etch rate.", "cluster_smiles": "N[Si:1](N)(N)[NH:2][SiH3]", "etchant_smiles": "[OH:3]C(C)=O", "numbered_atoms": "1 is the centre, 2 leaves it, and 3 or an atom like it attacks. Protons on N, O, S and halogens are free to move, so the names are of the starting forms.", "total_charge": 0, "method": {"search": "A learned potential (OrbMol-v2), with a correction for the solvent that we fitted to DFT, searched at random for the complexes, intermediates and saddles, with protons passing directly or by way of the other molecules. It kept only paths on which the named etchant breaks the named bond, though a water may bind the centre too, and which leave the cluster's other bonds whole. So an attack by another of the molecules, on another bond or on a capping group may be faster. Most of that search ran on a quicker network that we taught to copy the potential, which then refined the lowest. All structures are closed shells, so no path by way of radicals, or of the solid's own electrons and holes, was searched.", "structures_and_vibrations": "B3LYP-D4 in PySCF, in a C-PCM continuum of water with SMD's radii (but at least 2 Å for metals), then converged the lowest candidates, followed each saddle downhill to both its ends by relaxations in short steps, and gave the vibrations, by differences of its forces. Its basis is def2-SVP on H to F, and def2-TZVP on heavier atoms without the main groups' f functions, with diffuse functions on N, chalcogens and halogens. Every structure, vibration and energy here is from DFT or beyond. ", "energies": "Final energies are single points by PySCF, in the def2-TZVPD basis with density fitting, in SMD's continuum of water at 25 °C, with SMD18's radii for Br and I and at least 2 Å for each metal. Elements past Kr have def2's scalar-relativistic core potentials, and there is no other relativity, no spin–orbit coupling and no counterpoise correction. The second continuum is C-PCM, with 1.2 times the van der Waals radii (1.32 Å for H, and at least 2.4 Å for metals) and no surface tensions. The values in a vacuum are on the same structures. There most ions with two or more negative charges don't bind their last electrons, which only the basis holds in. CCSD(T) is a composite estimate of its basis limit in a vacuum, with ωB97M-V's solvation energy added: Hartree–Fock in quadruple zeta, MP2's correlation extrapolated from triple and quadruple zeta (both by PySCF), and Psi4's DLPNO-CCSD(T) less its local MP2 in triple zeta, with its normal cut-offs, but for a tight one on pairs and looser ones on triples. The bases are jun-cc-pV(n+d)Z for H, B to F and Al to Cl, cc-pwCVnZ for the d block, and aug-cc-pwCVnZ less its highest diffuse shell for the heavier p block, with core potentials from Cu on. The d block's outer cores and the heavier p block's d shells are correlated, and other cores are frozen. On 14 small reactions of ours, the local approximation was 0.014 eV (0.6% of their mean size) from canonical CCSD(T) on average, and at most 0.04 eV (3%), and bound every complex a little too weakly. ωB97M-V was repeated in def2-QZVPPD, as a check of the basis. Psi4 repeated ωB97M-V as a second code, with PCMSolver's IEF-PCM on the same spheres, in the median of five tilings. It began from PySCF's orbitals in a small basis, and took from PySCF SMD's surface tensions and any core potentials' integrals.", "charges_and_bond_orders": "Charges, Wiberg's bond orders (both in intrinsic atomic orbitals) and frontier levels are ωB97M-V's in SMD. Atoms are numbered by their lines in that point's own structure, and angles are in degrees.", "free_energies": "A free energy adds to each method's energy the zero-point and thermal terms of a rigid rotor and harmonic oscillator, with Grimme's free-rotor entropy for soft modes, at 1 mol/L. Each state is the lowest arrangement that was found for it, with no symmetry number or entropy of conformers, so values are for one bond. Changes of conformer and of hydrogen bonds, the moves of protons away from an intermediate's centre or within the reactants' and products' complexes, and a metal's uptake of water are all taken to be fast.", "barriers_and_rates": "The barrier is the largest rise in free energy along the path, from the separate reactants, their complex, or any intermediate that is reached before that rise's top. B3LYP-D4, with estimated thermal terms, judges which minima off the path are so reached. But where such a minimum seemed deep enough to raise the barrier, and its way in lay within about 30 kJ/mol of that top, ωB97M-V at 25 °C settles it for all methods. Every method's barrier is along the path that is lowest by ωB97M-V, which needn't be its own lowest. Rates are Eyring's, with no tunnelling or recrossing. The continuum is that of pure water at 25 °C at every temperature, which is a rough stand-in for a hot or concentrated bath, and its own entropy is counted in the energy. Bringing molecules together costs a gas's entropy here, so a barrier from the separate reactants probably grows too fast with temperature, by roughly 15 kJ/mol in 100 K, and these rates give no reliable activation energy."}, "known_errors": "These calculations missed their check against measurements, in every method. On 31 measured rates of molecules in water, ωB97M-V's barriers are 13 kJ/mol (17%) off on average, which is over a hundredfold in rate. It orders 49 of 53 clearly different pairs of molecules' rates rightly, but its differences are about as far off as the measured ones are large. Against 19 etch rates of Si, Ge and their compounds, each taken as one site's barrier, it's 27 kJ/mol (30%) off, and orders only 16 of 21 clear pairs rightly, so it doesn't predict selectivities. Its 22 activation energies are 30 kJ/mol (51%) too low on average. No molecule tested an oxidation, fluoride's attack on Si, or any bond of Si or Ge but Si–O, and nothing tested HfO₂, ZrO₂, a low-k film or any III–V compound but AlN. For Si–N bonds, ωB97M-V's barriers are 38 kJ/mol (40%) too low on average against six etch rates of silicon nitride, and they wrongly make it faster than silica in dilute HF. In our own tests, three new searches in place of the one, with an earlier and less thorough way of following them up, moved 102 barriers by 4 kJ/mol (6%) on average, 13 of them by over 10, and by at most 26. Converging and vibrating the structures again in a triple-zeta basis on every atom moved 21 smaller cases' barriers by 1.2 kJ/mol (1.4%) on average, and by at most 4. The forces leave out the grid's response. Adding it, on a finer grid, moved 34 structures' free energies by 0.3 kJ/mol on average (0.4% of a typical barrier), and by at most 3.", "separate_reactants": {"about": "The zero of every level is the cluster alone at 1 mol/L, and the etchant together with its waters at 1 mol/L, each in the continuum.", "cluster": {"centre": "Si2", "centre's_charge": 1.74, "centre's_neighbours": [{"atoms": "Si2–N5", "group": "NH(Si), which leaves", "length_ang": 1.733, "bond_order": 0.74, "charge": -1.2, "hydrogen_bonds_accepted": 0}, {"atoms": "Si2–N1", "group": "NH₂", "length_ang": 1.723, "bond_order": 0.79, "charge": -1.05, "hydrogen_bonds_accepted": 0, "angle_from_the_leaving_atom": 103}, {"atoms": "Si2–N3", "group": "NH₂", "length_ang": 1.719, "bond_order": 0.81, "charge": -1.06, "hydrogen_bonds_accepted": 0, "angle_from_the_leaving_atom": 121}, {"atoms": "Si2–N4", "group": "NH₂", "length_ang": 1.72, "bond_order": 0.81, "charge": -1.05, "hydrogen_bonds_accepted": 0, "angle_from_the_leaving_atom": 104}], "highest_filled_eV": -9.282, "lowest_empty_eV": 0.824}, "etchant_with_its_waters": {"molecules": "C₂H₄O₂ + 3 H₂O", "highest_filled_eV": -10.681}}, "mechanism": "associative: the centre takes a new group, and the bond breaks afterwards", "lowest_path_found": [{"point": "the reactants' complex", "molecules": "Si₂H₁₁N₄⁺ + C₂H₃O₂⁻ + 3 H₂O", "free_energy_at_25_C_kJ_per_mol": {"ωB97M-V": 10.4, "PBE0-D3(BJ)": -2.8, "r²SCAN-D4": 0.6, "LC-ωPBE-D3(BJ)": 3.6, "ωB97M-V in C-PCM": 26.5}, "energy_without_thermal_terms_by_ωB97M-V_kJ_per_mol": -52.0, "centre": "Si2", "centre's_charge": 1.78, "centre's_neighbours": [{"atoms": "Si2–N5", "group": "NH(Si), which leaves", "length_ang": 1.702, "bond_order": 0.83, "charge": -1.19, "hydrogen_bonds_accepted": 0}, {"atoms": "Si2–N1", "group": "NH₂", "length_ang": 1.709, "bond_order": 0.83, "charge": -1.02, "hydrogen_bonds_accepted": 1, "angle_from_the_leaving_atom": 116}, {"atoms": "Si2–N3", "group": "NH₃", "length_ang": 1.824, "bond_order": 0.57, "charge": -0.81, "hydrogen_bonds_accepted": 0, "angle_from_the_leaving_atom": 109}, {"atoms": "Si2–N4", "group": "NH₂", "length_ang": 1.708, "bond_order": 0.83, "charge": -1.02, "hydrogen_bonds_accepted": 1, "angle_from_the_leaving_atom": 109}]}, {"point": "saddle 1", "what": "Between the two ends of its descents, Si2–O12 forms and H28 moves from O12 to O7.", "unstable_mode_per_cm": "126i", "that_mode_mostly_changes": ["Si2–O12"], "free_energy_at_25_C_kJ_per_mol": {"ωB97M-V": 35.3, "PBE0-D3(BJ)": 33.6, "r²SCAN-D4": 30.6, "LC-ωPBE-D3(BJ)": 33.1, "ωB97M-V in C-PCM": 53.3}, "energy_without_thermal_terms_by_ωB97M-V_kJ_per_mol": -27.3, "centre": "Si2", "centre's_charge": 1.74, "centre's_neighbours": [{"atoms": "Si2–N5", "group": "NH(Si), which leaves", "length_ang": 1.713, "bond_order": 0.78, "charge": -1.19, "hydrogen_bonds_accepted": 0}, {"atoms": "Si2–N1", "group": "NH₃", "length_ang": 1.914, "bond_order": 0.49, "charge": -0.76, "hydrogen_bonds_accepted": 0, "angle_from_the_leaving_atom": 98}, {"atoms": "Si2–N3", "group": "NH₂", "length_ang": 1.722, "bond_order": 0.79, "charge": -1.01, "hydrogen_bonds_accepted": 1, "angle_from_the_leaving_atom": 112}, {"atoms": "Si2–N4", "group": "NH₂", "length_ang": 1.696, "bond_order": 0.88, "charge": -1.03, "hydrogen_bonds_accepted": 0, "angle_from_the_leaving_atom": 121}, {"atoms": "Si2–O12", "group": "OH₂", "length_ang": 2.379, "bond_order": 0.18, "charge": -0.76, "hydrogen_bonds_accepted": 0, "angle_from_the_leaving_atom": 88}]}, {"point": "intermediate 1", "what": "an adduct", "molecules": "Si₂H₁₂N₄O + C₂H₄O₂ + 2 H₂O", "free_energy_at_25_C_kJ_per_mol": {"ωB97M-V": -8.5, "PBE0-D3(BJ)": -9.6, "r²SCAN-D4": -17.5, "LC-ωPBE-D3(BJ)": -10.6, "ωB97M-V in C-PCM": -0.7}, "energy_without_thermal_terms_by_ωB97M-V_kJ_per_mol": -81.5, "centre": "Si2", "centre's_charge": 1.71, "centre's_neighbours": [{"atoms": "Si2–N5", "group": "NH(Si), which leaves", "length_ang": 1.751, "bond_order": 0.72, "charge": -1.18, "hydrogen_bonds_accepted": 0}, {"atoms": "Si2–N1", "group": "NH₃", "length_ang": 2.07, "bond_order": 0.38, "charge": -0.77, "hydrogen_bonds_accepted": 0, "angle_from_the_leaving_atom": 87}, {"atoms": "Si2–N3", "group": "NH₂", "length_ang": 1.766, "bond_order": 0.71, "charge": -1.0, "hydrogen_bonds_accepted": 1, "angle_from_the_leaving_atom": 116}, {"atoms": "Si2–N4", "group": "NH₂", "length_ang": 1.728, "bond_order": 0.81, "charge": -1.04, "hydrogen_bonds_accepted": 0, "angle_from_the_leaving_atom": 121}, {"atoms": "Si2–O12", "group": "OH", "length_ang": 1.768, "bond_order": 0.54, "charge": -0.86, "hydrogen_bonds_accepted": 1, "angle_from_the_leaving_atom": 93}]}, {"point": "saddle 2", "what": "Between the two ends of its descents, H15 moves from O13 to N1 and H29 moves from O10 to O13.", "unstable_mode_per_cm": "529i", "that_mode_mostly_changes": ["O10–H29", "O13–H29"], "free_energy_at_25_C_kJ_per_mol": {"ωB97M-V": 14.9, "PBE0-D3(BJ)": 5.0, "r²SCAN-D4": -4.2, "LC-ωPBE-D3(BJ)": 9.7, "ωB97M-V in C-PCM": 23.1}, "energy_without_thermal_terms_by_ωB97M-V_kJ_per_mol": -49.7, "centre": "Si2", "centre's_charge": 1.72, "centre's_neighbours": [{"atoms": "Si2–N5", "group": "NH(Si), which leaves", "length_ang": 1.795, "bond_order": 0.66, "charge": -1.19, "hydrogen_bonds_accepted": 0}, {"atoms": "Si2–N1", "group": "NH₂", "length_ang": 1.783, "bond_order": 0.67, "charge": -0.97, "hydrogen_bonds_accepted": 1, "angle_from_the_leaving_atom": 96}, {"atoms": "Si2–N3", "group": "NH₃", "length_ang": 2.131, "bond_order": 0.34, "charge": -0.77, "hydrogen_bonds_accepted": 0, "angle_from_the_leaving_atom": 179}, {"atoms": "Si2–N4", "group": "NH₂", "length_ang": 1.724, "bond_order": 0.83, "charge": -1.03, "hydrogen_bonds_accepted": 0, "angle_from_the_leaving_atom": 96}, {"atoms": "Si2–O12", "group": "OH", "length_ang": 1.693, "bond_order": 0.67, "charge": -0.9, "hydrogen_bonds_accepted": 1, "angle_from_the_leaving_atom": 97}], "other_changing_bonds": [{"atoms": "N1–H15", "length_ang": 1.596, "bond_order": 0.21}, {"atoms": "O10–H29", "length_ang": 1.269, "bond_order": 0.37}, {"atoms": "O13–H15", "length_ang": 1.05, "bond_order": 0.63}, {"atoms": "O13–H29", "length_ang": 1.159, "bond_order": 0.47}]}, {"point": "intermediate 2", "what": "an adduct", "molecules": "Si₂H₁₃N₄O⁺ + C₂H₃O₂⁻ + 2 H₂O", "free_energy_at_25_C_kJ_per_mol": {"ωB97M-V": -41.7, "PBE0-D3(BJ)": -47.1, "r²SCAN-D4": -51.2, "LC-ωPBE-D3(BJ)": -48.3, "ωB97M-V in C-PCM": -26.4}, "energy_without_thermal_terms_by_ωB97M-V_kJ_per_mol": -122.3, "centre": "Si2", "centre's_charge": 1.74, "centre's_neighbours": [{"atoms": "Si2–N5", "group": "NH(Si), which leaves", "length_ang": 1.762, "bond_order": 0.69, "charge": -1.18, "hydrogen_bonds_accepted": 1}, {"atoms": "Si2–N1", "group": "NH₃", "length_ang": 1.991, "bond_order": 0.42, "charge": -0.76, "hydrogen_bonds_accepted": 0, "angle_from_the_leaving_atom": 91}, {"atoms": "Si2–N3", "group": "NH₃", "length_ang": 1.971, "bond_order": 0.45, "charge": -0.77, "hydrogen_bonds_accepted": 0, "angle_from_the_leaving_atom": 92}, {"atoms": "Si2–N4", "group": "NH₂", "length_ang": 1.711, "bond_order": 0.85, "charge": -1.03, "hydrogen_bonds_accepted": 0, "angle_from_the_leaving_atom": 122}, {"atoms": "Si2–O12", "group": "OH", "length_ang": 1.659, "bond_order": 0.73, "charge": -0.95, "hydrogen_bonds_accepted": 0, "angle_from_the_leaving_atom": 114}]}, {"point": "saddle 3", "what": "Between the two ends of its descents, Si2–O10 forms.", "unstable_mode_per_cm": "77i", "that_mode_mostly_changes": ["Si2–O10"], "free_energy_at_25_C_kJ_per_mol": {"ωB97M-V": 5.4, "PBE0-D3(BJ)": 6.5, "r²SCAN-D4": -0.4, "LC-ωPBE-D3(BJ)": 1.5, "ωB97M-V in C-PCM": 20.4}, "energy_without_thermal_terms_by_ωB97M-V_kJ_per_mol": -70.3, "centre": "Si2", "centre's_charge": 1.73, "centre's_neighbours": [{"atoms": "Si2–N5", "group": "NH(Si), which leaves", "length_ang": 1.763, "bond_order": 0.71, "charge": -1.18, "hydrogen_bonds_accepted": 0}, {"atoms": "Si2–N1", "group": "NH₃", "length_ang": 1.978, "bond_order": 0.44, "charge": -0.75, "hydrogen_bonds_accepted": 0, "angle_from_the_leaving_atom": 90}, {"atoms": "Si2–N3", "group": "NH₃", "length_ang": 1.987, "bond_order": 0.43, "charge": -0.75, "hydrogen_bonds_accepted": 0, "angle_from_the_leaving_atom": 89}, {"atoms": "Si2–N4", "group": "NH₂", "length_ang": 1.765, "bond_order": 0.71, "charge": -1.01, "hydrogen_bonds_accepted": 1, "angle_from_the_leaving_atom": 102}, {"atoms": "Si2–O10", "group": "O(C)", "length_ang": 2.567, "bond_order": 0.13, "charge": -0.65, "hydrogen_bonds_accepted": 1, "angle_from_the_leaving_atom": 77}, {"atoms": "Si2–O12", "group": "OH", "length_ang": 1.687, "bond_order": 0.71, "charge": -0.95, "hydrogen_bonds_accepted": 0, "angle_from_the_leaving_atom": 155}]}, {"point": "intermediate 3", "what": "an adduct", "molecules": "Si₂C₂H₁₆N₄O₃ + 2 H₂O", "free_energy_at_25_C_kJ_per_mol": {"ωB97M-V": -15.4, "PBE0-D3(BJ)": -16.5, "r²SCAN-D4": -21.9, "LC-ωPBE-D3(BJ)": -23.2, "ωB97M-V in C-PCM": -1.5}, "energy_without_thermal_terms_by_ωB97M-V_kJ_per_mol": -95.6, "centre": "Si2", "centre's_charge": 1.7, "centre's_neighbours": [{"atoms": "Si2–N5", "group": "NH(Si), which leaves", "length_ang": 1.831, "bond_order": 0.61, "charge": -1.16, "hydrogen_bonds_accepted": 1}, {"atoms": "Si2–N1", "group": "NH₃", "length_ang": 2.0, "bond_order": 0.43, "charge": -0.75, "hydrogen_bonds_accepted": 0, "angle_from_the_leaving_atom": 89}, {"atoms": "Si2–N3", "group": "NH₃", "length_ang": 1.983, "bond_order": 0.43, "charge": -0.75, "hydrogen_bonds_accepted": 0, "angle_from_the_leaving_atom": 91}, {"atoms": "Si2–N4", "group": "NH₂", "length_ang": 1.808, "bond_order": 0.65, "charge": -0.99, "hydrogen_bonds_accepted": 1, "angle_from_the_leaving_atom": 92}, {"atoms": "Si2–O10", "group": "O(C)", "length_ang": 1.898, "bond_order": 0.42, "charge": -0.63, "hydrogen_bonds_accepted": 0, "angle_from_the_leaving_atom": 85}, {"atoms": "Si2–O12", "group": "OH", "length_ang": 1.731, "bond_order": 0.62, "charge": -0.97, "hydrogen_bonds_accepted": 0, "angle_from_the_leaving_atom": 176}]}, {"point": "saddle 4", "what": "Between the two ends of its descents, H29 moves from O11 to N5.", "unstable_mode_per_cm": "489i", "that_mode_mostly_changes": ["O11–H29", "N5–H29"], "free_energy_at_25_C_kJ_per_mol": {"ωB97M-V": 27.1, "PBE0-D3(BJ)": 19.0, "r²SCAN-D4": 10.0, "LC-ωPBE-D3(BJ)": 15.1, "ωB97M-V in C-PCM": 44.5}, "energy_without_thermal_terms_by_ωB97M-V_kJ_per_mol": -49.2, "note": "By ωB97M-V, with the thermal terms, it lies under a neighbouring minimum, and so is no barrier from that side.", "centre": "Si2", "centre's_charge": 1.7, "centre's_neighbours": [{"atoms": "Si2–N5", "group": "NH₂(Si), which leaves", "length_ang": 1.921, "bond_order": 0.51, "charge": -1.0, "hydrogen_bonds_accepted": 0}, {"atoms": "Si2–N1", "group": "NH₃", "length_ang": 1.939, "bond_order": 0.47, "charge": -0.78, "hydrogen_bonds_accepted": 0, "angle_from_the_leaving_atom": 92}, {"atoms": "Si2–N3", "group": "NH₃", "length_ang": 1.993, "bond_order": 0.44, "charge": -0.75, "hydrogen_bonds_accepted": 0, "angle_from_the_leaving_atom": 178}, {"atoms": "Si2–N4", "group": "NH₂", "length_ang": 1.821, "bond_order": 0.65, "charge": -0.99, "hydrogen_bonds_accepted": 1, "angle_from_the_leaving_atom": 93}, {"atoms": "Si2–O10", "group": "O(C)", "length_ang": 1.837, "bond_order": 0.48, "charge": -0.65, "hydrogen_bonds_accepted": 0, "angle_from_the_leaving_atom": 90}, {"atoms": "Si2–O12", "group": "OH", "length_ang": 1.731, "bond_order": 0.61, "charge": -0.94, "hydrogen_bonds_accepted": 0, "angle_from_the_leaving_atom": 89}], "other_changing_bonds": [{"atoms": "N5–H29", "length_ang": 1.18, "bond_order": 0.55}, {"atoms": "O11–H29", "length_ang": 1.371, "bond_order": 0.3}]}, {"point": "intermediate 4", "what": "an adduct", "molecules": "Si₂C₂H₁₇N₄O₃⁺ + OH⁻ + H₂O", "free_energy_at_25_C_kJ_per_mol": {"ωB97M-V": 30.4, "PBE0-D3(BJ)": 27.1, "r²SCAN-D4": 19.9, "LC-ωPBE-D3(BJ)": 21.3, "ωB97M-V in C-PCM": 49.1}, "energy_without_thermal_terms_by_ωB97M-V_kJ_per_mol": -60.3, "centre": "Si2", "centre's_charge": 1.71, "centre's_neighbours": [{"atoms": "Si2–N5", "group": "NH₂(Si), which leaves", "length_ang": 2.01, "bond_order": 0.42, "charge": -0.92, "hydrogen_bonds_accepted": 0}, {"atoms": "Si2–N1", "group": "NH₃", "length_ang": 1.933, "bond_order": 0.49, "charge": -0.77, "hydrogen_bonds_accepted": 0, "angle_from_the_leaving_atom": 171}, {"atoms": "Si2–N3", "group": "NH₃", "length_ang": 1.942, "bond_order": 0.49, "charge": -0.78, "hydrogen_bonds_accepted": 0, "angle_from_the_leaving_atom": 86}, {"atoms": "Si2–N4", "group": "NH₂", "length_ang": 1.791, "bond_order": 0.68, "charge": -1.01, "hydrogen_bonds_accepted": 1, "angle_from_the_leaving_atom": 95}, {"atoms": "Si2–O10", "group": "O(C)", "length_ang": 1.867, "bond_order": 0.45, "charge": -0.66, "hydrogen_bonds_accepted": 0, "angle_from_the_leaving_atom": 83}, {"atoms": "Si2–O12", "group": "OH", "length_ang": 1.713, "bond_order": 0.63, "charge": -0.93, "hydrogen_bonds_accepted": 0, "angle_from_the_leaving_atom": 91}]}, {"point": "saddle 5", "what": "Between the two ends of its descents, H30 moves from N3 to O13.", "unstable_mode_per_cm": "1001i", "that_mode_mostly_changes": ["O13–H30", "N3–H30"], "free_energy_at_25_C_kJ_per_mol": {"ωB97M-V": 28.5, "PBE0-D3(BJ)": 23.1, "r²SCAN-D4": 13.3, "LC-ωPBE-D3(BJ)": 19.1, "ωB97M-V in C-PCM": 43.7}, "energy_without_thermal_terms_by_ωB97M-V_kJ_per_mol": -53.0, "note": "By ωB97M-V, with the thermal terms, it lies under a neighbouring minimum, and so is no barrier from that side.", "centre": "Si2", "centre's_charge": 1.7, "centre's_neighbours": [{"atoms": "Si2–N5", "group": "NH₂(Si), which leaves", "length_ang": 2.015, "bond_order": 0.41, "charge": -0.92, "hydrogen_bonds_accepted": 0}, {"atoms": "Si2–N1", "group": "NH₃", "length_ang": 1.962, "bond_order": 0.46, "charge": -0.75, "hydrogen_bonds_accepted": 0, "angle_from_the_leaving_atom": 171}, {"atoms": "Si2–N3", "group": "NH₃", "length_ang": 1.875, "bond_order": 0.57, "charge": -0.86, "hydrogen_bonds_accepted": 0, "angle_from_the_leaving_atom": 89}, {"atoms": "Si2–N4", "group": "NH₂", "length_ang": 1.797, "bond_order": 0.67, "charge": -1.01, "hydrogen_bonds_accepted": 1, "angle_from_the_leaving_atom": 95}, {"atoms": "Si2–O10", "group": "O(C)", "length_ang": 1.885, "bond_order": 0.44, "charge": -0.65, "hydrogen_bonds_accepted": 0, "angle_from_the_leaving_atom": 83}, {"atoms": "Si2–O12", "group": "OH", "length_ang": 1.725, "bond_order": 0.61, "charge": -0.93, "hydrogen_bonds_accepted": 0, "angle_from_the_leaving_atom": 89}], "other_changing_bonds": [{"atoms": "N3–H30", "length_ang": 1.268, "bond_order": 0.46}, {"atoms": "O13–H30", "length_ang": 1.247, "bond_order": 0.41}]}, {"point": "intermediate 5", "what": "an adduct", "molecules": "Si₂C₂H₁₆N₄O₃ + 2 H₂O", "free_energy_at_25_C_kJ_per_mol": {"ωB97M-V": 14.4, "PBE0-D3(BJ)": 13.2, "r²SCAN-D4": 7.1, "LC-ωPBE-D3(BJ)": 8.0, "ωB97M-V in C-PCM": 26.2}, "energy_without_thermal_terms_by_ωB97M-V_kJ_per_mol": -66.3, "centre": "Si2", "centre's_charge": 1.7, "centre's_neighbours": [{"atoms": "Si2–N5", "group": "NH₂(Si), which leaves", "length_ang": 2.025, "bond_order": 0.4, "charge": -0.92, "hydrogen_bonds_accepted": 0}, {"atoms": "Si2–N1", "group": "NH₂", "length_ang": 1.809, "bond_order": 0.65, "charge": -1.0, "hydrogen_bonds_accepted": 1, "angle_from_the_leaving_atom": 94}, {"atoms": "Si2–N3", "group": "NH₃", "length_ang": 1.986, "bond_order": 0.44, "charge": -0.75, "hydrogen_bonds_accepted": 0, "angle_from_the_leaving_atom": 170}, {"atoms": "Si2–N4", "group": "NH₂", "length_ang": 1.821, "bond_order": 0.65, "charge": -0.98, "hydrogen_bonds_accepted": 1, "angle_from_the_leaving_atom": 91}, {"atoms": "Si2–O10", "group": "O(C)", "length_ang": 1.901, "bond_order": 0.43, "charge": -0.65, "hydrogen_bonds_accepted": 0, "angle_from_the_leaving_atom": 84}, {"atoms": "Si2–O12", "group": "OH", "length_ang": 1.735, "bond_order": 0.6, "charge": -0.94, "hydrogen_bonds_accepted": 0, "angle_from_the_leaving_atom": 88}]}, {"point": "saddle 6", "what": "Between the two ends of its descents, Si2–N5 breaks.", "unstable_mode_per_cm": "96i", "that_mode_mostly_changes": ["Si2–N5"], "free_energy_at_25_C_kJ_per_mol": {"ωB97M-V": 24.1, "PBE0-D3(BJ)": 23.9, "r²SCAN-D4": 16.7, "LC-ωPBE-D3(BJ)": 22.0, "ωB97M-V in C-PCM": 36.0}, "energy_without_thermal_terms_by_ωB97M-V_kJ_per_mol": -48.8, "centre": "Si2", "centre's_charge": 1.73, "centre's_neighbours": [{"atoms": "Si2–N5", "group": "NH₂(Si), which leaves", "length_ang": 2.628, "bond_order": 0.14, "charge": -0.99, "hydrogen_bonds_accepted": 0}, {"atoms": "Si2–N1", "group": "NH₂", "length_ang": 1.792, "bond_order": 0.67, "charge": -1.0, "hydrogen_bonds_accepted": 1, "angle_from_the_leaving_atom": 93}, {"atoms": "Si2–N3", "group": "NH₃", "length_ang": 1.919, "bond_order": 0.47, "charge": -0.76, "hydrogen_bonds_accepted": 0, "angle_from_the_leaving_atom": 169}, {"atoms": "Si2–N4", "group": "NH₂", "length_ang": 1.78, "bond_order": 0.71, "charge": -0.98, "hydrogen_bonds_accepted": 1, "angle_from_the_leaving_atom": 85}, {"atoms": "Si2–O10", "group": "O(C)", "length_ang": 1.891, "bond_order": 0.44, "charge": -0.65, "hydrogen_bonds_accepted": 0, "angle_from_the_leaving_atom": 83}, {"atoms": "Si2–O12", "group": "OH", "length_ang": 1.689, "bond_order": 0.7, "charge": -0.94, "hydrogen_bonds_accepted": 0, "angle_from_the_leaving_atom": 79}]}, {"point": "the products' complex", "molecules": "SiC₂H₁₁N₃O₃ + SiH₅N + 2 H₂O", "free_energy_at_25_C_kJ_per_mol": {"ωB97M-V": -44.8, "PBE0-D3(BJ)": -46.4, "r²SCAN-D4": -51.1, "LC-ωPBE-D3(BJ)": -48.1, "ωB97M-V in C-PCM": -37.9}, "energy_without_thermal_terms_by_ωB97M-V_kJ_per_mol": -104.5, "centre": "Si2", "centre's_charge": 1.75, "centre's_neighbours": [{"atoms": "Si2–N5", "group": "NH₂(Si), which leaves", "length_ang": 4.075, "bond_order": 0, "charge": -1.03, "hydrogen_bonds_accepted": 1}, {"atoms": "Si2–N1", "group": "NH₂", "length_ang": 1.717, "bond_order": 0.82, "charge": -1.04, "hydrogen_bonds_accepted": 0}, {"atoms": "Si2–N3", "group": "NH₃", "length_ang": 1.958, "bond_order": 0.44, "charge": -0.77, "hydrogen_bonds_accepted": 0}, {"atoms": "Si2–N4", "group": "NH₂", "length_ang": 1.75, "bond_order": 0.73, "charge": -1.01, "hydrogen_bonds_accepted": 1}, {"atoms": "Si2–O10", "group": "O(C)", "length_ang": 1.862, "bond_order": 0.45, "charge": -0.65, "hydrogen_bonds_accepted": 0}, {"atoms": "Si2–O12", "group": "OH", "length_ang": 1.679, "bond_order": 0.69, "charge": -0.91, "hydrogen_bonds_accepted": 1}], "imaginary_modes_counted_as_real_per_cm": ["11i"]}], "another_path": {"mechanism": "associative: the centre takes a new group, and the bond breaks afterwards", "points": ["the reactants' complex", "saddle 1", "intermediate 1", {"point": "saddle 7", "what": "Between the two ends of its descents, H20 moves from O7 to N5.", "unstable_mode_per_cm": "739i", "that_mode_mostly_changes": ["N5–H20", "O7–H20"], "free_energy_at_25_C_kJ_per_mol": {"ωB97M-V": 5.4, "PBE0-D3(BJ)": -1.3, "r²SCAN-D4": -8.3, "LC-ωPBE-D3(BJ)": -1.9, "ωB97M-V in C-PCM": 21.0}, "energy_without_thermal_terms_by_ωB97M-V_kJ_per_mol": -56.6, "centre": "Si2", "centre's_charge": 1.72, "centre's_neighbours": [{"atoms": "Si2–N5", "group": "NH(Si), which leaves", "length_ang": 1.876, "bond_order": 0.54, "charge": -1.08, "hydrogen_bonds_accepted": 1}, {"atoms": "Si2–N1", "group": "NH₂", "length_ang": 1.758, "bond_order": 0.73, "charge": -1.0, "hydrogen_bonds_accepted": 1, "angle_from_the_leaving_atom": 94}, {"atoms": "Si2–N3", "group": "NH₃", "length_ang": 2.081, "bond_order": 0.37, "charge": -0.76, "hydrogen_bonds_accepted": 0, "angle_from_the_leaving_atom": 179}, {"atoms": "Si2–N4", "group": "NH₂", "length_ang": 1.724, "bond_order": 0.82, "charge": -1.03, "hydrogen_bonds_accepted": 0, "angle_from_the_leaving_atom": 95}, {"atoms": "Si2–O12", "group": "OH", "length_ang": 1.675, "bond_order": 0.7, "charge": -0.94, "hydrogen_bonds_accepted": 0, "angle_from_the_leaving_atom": 91}], "other_changing_bonds": [{"atoms": "N5–H20", "length_ang": 1.385, "bond_order": 0.35}, {"atoms": "O7–H20", "length_ang": 1.15, "bond_order": 0.49}]}, {"point": "intermediate 6", "what": "an adduct", "molecules": "Si₂H₁₃N₄O⁺ + C₂H₃O₂⁻ + 2 H₂O", "free_energy_at_25_C_kJ_per_mol": {"ωB97M-V": -21.4, "PBE0-D3(BJ)": -24.3, "r²SCAN-D4": -29.1, "LC-ωPBE-D3(BJ)": -26.2, "ωB97M-V in C-PCM": -5.2}, "energy_without_thermal_terms_by_ωB97M-V_kJ_per_mol": -96.6, "centre": "Si2", "centre's_charge": 1.72, "centre's_neighbours": [{"atoms": "Si2–N5", "group": "NH₂(Si), which leaves", "length_ang": 1.981, "bond_order": 0.44, "charge": -0.95, "hydrogen_bonds_accepted": 0}, {"atoms": "Si2–N1", "group": "NH₂", "length_ang": 1.747, "bond_order": 0.75, "charge": -1.01, "hydrogen_bonds_accepted": 1, "angle_from_the_leaving_atom": 91}, {"atoms": "Si2–N3", "group": "NH₃", "length_ang": 1.986, "bond_order": 0.43, "charge": -0.76, "hydrogen_bonds_accepted": 0, "angle_from_the_leaving_atom": 179}, {"atoms": "Si2–N4", "group": "NH₂", "length_ang": 1.723, "bond_order": 0.81, "charge": -1.04, "hydrogen_bonds_accepted": 0, "angle_from_the_leaving_atom": 91}, {"atoms": "Si2–O12", "group": "OH", "length_ang": 1.661, "bond_order": 0.73, "charge": -0.94, "hydrogen_bonds_accepted": 0, "angle_from_the_leaving_atom": 93}], "imaginary_modes_counted_as_real_per_cm": ["12i"]}, {"point": "saddle 8", "what": "Between the two ends of its descents, Si2–O10 forms.", "unstable_mode_per_cm": "81i", "that_mode_mostly_changes": ["Si2–O10"], "free_energy_at_25_C_kJ_per_mol": {"ωB97M-V": 36.1, "PBE0-D3(BJ)": 36.0, "r²SCAN-D4": 29.1, "LC-ωPBE-D3(BJ)": 33.2, "ωB97M-V in C-PCM": 56.6}, "energy_without_thermal_terms_by_ωB97M-V_kJ_per_mol": -45.6, "centre": "Si2", "centre's_charge": 1.72, "centre's_neighbours": [{"atoms": "Si2–N5", "group": "NH₂(Si), which leaves", "length_ang": 2.064, "bond_order": 0.38, "charge": -0.93, "hydrogen_bonds_accepted": 0}, {"atoms": "Si2–N1", "group": "NH₃", "length_ang": 1.959, "bond_order": 0.45, "charge": -0.75, "hydrogen_bonds_accepted": 0, "angle_from_the_leaving_atom": 165}, {"atoms": "Si2–N3", "group": "NH₂", "length_ang": 1.778, "bond_order": 0.72, "charge": -0.99, "hydrogen_bonds_accepted": 1, "angle_from_the_leaving_atom": 90}, {"atoms": "Si2–N4", "group": "NH₂", "length_ang": 1.753, "bond_order": 0.73, "charge": -1.01, "hydrogen_bonds_accepted": 1, "angle_from_the_leaving_atom": 96}, {"atoms": "Si2–O10", "group": "O(C)", "length_ang": 2.521, "bond_order": 0.15, "charge": -0.69, "hydrogen_bonds_accepted": 0, "angle_from_the_leaving_atom": 86}, {"atoms": "Si2–O12", "group": "OH", "length_ang": 1.678, "bond_order": 0.71, "charge": -0.95, "hydrogen_bonds_accepted": 0, "angle_from_the_leaving_atom": 87}]}, "intermediate 5", "saddle 6", "the products' complex"]}, "other_minima": [{"point": "intermediate 7", "what": "an adduct", "molecules": "Si₂H₁₅N₄O₂⁺ + C₂H₃O₂⁻ + H₂O", "free_energy_at_25_C_kJ_per_mol": {"ωB97M-V": -61.1, "PBE0-D3(BJ)": -61.9, "r²SCAN-D4": -69.2, "LC-ωPBE-D3(BJ)": -68.5, "ωB97M-V in C-PCM": -47.8}, "energy_without_thermal_terms_by_ωB97M-V_kJ_per_mol": -147.0, "centre": "Si2", "centre's_charge": 1.73, "centre's_neighbours": [{"atoms": "Si2–N5", "group": "NH(Si), which leaves", "length_ang": 1.789, "bond_order": 0.66, "charge": -1.19, "hydrogen_bonds_accepted": 0}, {"atoms": "Si2–N1", "group": "NH₃", "length_ang": 1.979, "bond_order": 0.45, "charge": -0.76, "hydrogen_bonds_accepted": 0, "angle_from_the_leaving_atom": 178}, {"atoms": "Si2–N3", "group": "NH₃", "length_ang": 1.986, "bond_order": 0.43, "charge": -0.75, "hydrogen_bonds_accepted": 0, "angle_from_the_leaving_atom": 94}, {"atoms": "Si2–N4", "group": "NH₃", "length_ang": 1.986, "bond_order": 0.43, "charge": -0.75, "hydrogen_bonds_accepted": 0, "angle_from_the_leaving_atom": 93}, {"atoms": "Si2–O11", "group": "OH", "length_ang": 1.743, "bond_order": 0.58, "charge": -0.9, "hydrogen_bonds_accepted": 1, "angle_from_the_leaving_atom": 91}, {"atoms": "Si2–O12", "group": "OH", "length_ang": 1.741, "bond_order": 0.6, "charge": -0.95, "hydrogen_bonds_accepted": 0, "angle_from_the_leaving_atom": 96}]}], "ways_into_side_wells": [{"from": "intermediate 2", "to": "an adduct", "point": "saddle 9", "what": "Between the two ends of its descents, Si2–O11 forms.", "unstable_mode_per_cm": "84i", "that_mode_mostly_changes": ["Si2–O11"], "free_energy_at_25_C_kJ_per_mol": {"ωB97M-V": 9.3, "PBE0-D3(BJ)": 7.3, "r²SCAN-D4": -0.4, "LC-ωPBE-D3(BJ)": 5.3, "ωB97M-V in C-PCM": 21.5}, "energy_without_thermal_terms_by_ωB97M-V_kJ_per_mol": -73.4, "centre": "Si2", "centre's_charge": 1.72, "centre's_neighbours": [{"atoms": "Si2–N5", "group": "NH(Si), which leaves", "length_ang": 1.763, "bond_order": 0.69, "charge": -1.2, "hydrogen_bonds_accepted": 0}, {"atoms": "Si2–N1", "group": "NH₃", "length_ang": 1.964, "bond_order": 0.46, "charge": -0.75, "hydrogen_bonds_accepted": 0, "angle_from_the_leaving_atom": 99}, {"atoms": "Si2–N3", "group": "NH₃", "length_ang": 1.954, "bond_order": 0.45, "charge": -0.75, "hydrogen_bonds_accepted": 0, "angle_from_the_leaving_atom": 98}, {"atoms": "Si2–N4", "group": "NH₂", "length_ang": 1.808, "bond_order": 0.67, "charge": -0.98, "hydrogen_bonds_accepted": 1, "angle_from_the_leaving_atom": 99}, {"atoms": "Si2–O11", "group": "OH₂", "length_ang": 2.312, "bond_order": 0.21, "charge": -0.76, "hydrogen_bonds_accepted": 0, "angle_from_the_leaving_atom": 177}, {"atoms": "Si2–O12", "group": "OH", "length_ang": 1.7, "bond_order": 0.68, "charge": -0.95, "hydrogen_bonds_accepted": 0, "angle_from_the_leaving_atom": 97}], "other_imaginary_modes_counted_as_real_per_cm": ["38i"]}, {"from": "an adduct", "to": "intermediate 7", "point": "saddle 10", "what": "Between the two ends of its descents, H28 moves from O11 to O13 and H33 moves from O13 to N4.", "unstable_mode_per_cm": "1042i", "that_mode_mostly_changes": ["N4–H33", "O13–H33"], "free_energy_at_25_C_kJ_per_mol": {"ωB97M-V": 14.6, "PBE0-D3(BJ)": 2.4, "r²SCAN-D4": -9.3, "LC-ωPBE-D3(BJ)": 0.6, "ωB97M-V in C-PCM": 30.0}, "energy_without_thermal_terms_by_ωB97M-V_kJ_per_mol": -57.2, "centre": "Si2", "centre's_charge": 1.72, "centre's_neighbours": [{"atoms": "Si2–N5", "group": "NH(Si), which leaves", "length_ang": 1.787, "bond_order": 0.67, "charge": -1.19, "hydrogen_bonds_accepted": 0}, {"atoms": "Si2–N1", "group": "NH₃", "length_ang": 1.982, "bond_order": 0.43, "charge": -0.75, "hydrogen_bonds_accepted": 0, "angle_from_the_leaving_atom": 95}, {"atoms": "Si2–N3", "group": "NH₃", "length_ang": 1.974, "bond_order": 0.43, "charge": -0.75, "hydrogen_bonds_accepted": 0, "angle_from_the_leaving_atom": 94}, {"atoms": "Si2–N4", "group": "NH₂", "length_ang": 1.893, "bond_order": 0.56, "charge": -0.87, "hydrogen_bonds_accepted": 1, "angle_from_the_leaving_atom": 94}, {"atoms": "Si2–O11", "group": "OH₂", "length_ang": 1.901, "bond_order": 0.42, "charge": -0.75, "hydrogen_bonds_accepted": 0, "angle_from_the_leaving_atom": 179}, {"atoms": "Si2–O12", "group": "OH", "length_ang": 1.711, "bond_order": 0.65, "charge": -0.97, "hydrogen_bonds_accepted": 0, "angle_from_the_leaving_atom": 91}], "other_changing_bonds": [{"atoms": "N4–H33", "length_ang": 1.282, "bond_order": 0.45}, {"atoms": "O11–H28", "length_ang": 1.02, "bond_order": 0.66}, {"atoms": "O13–H28", "length_ang": 1.568, "bond_order": 0.18}, {"atoms": "O13–H33", "length_ang": 1.23, "bond_order": 0.42}], "other_imaginary_modes_counted_as_real_per_cm": ["18i"]}], "net_reaction": {"about": "That bond's reaction with the neutral reagent, between separate molecules in the continuum with no explicit water, each at 1 mol/L but for water, which is pure. Against eight measured equilibria, ωB97M-V's net reactions are 28 kJ/mol (109%) too favourable for the four in which HF replaces a borate's OH, and 6 (47%) off on average for the rest.", "smiles": "CC(=O)O + N[Si](N)(N)N[SiH3] >> CC(=O)O[Si](N)(N)N + N[SiH3]", "free_energy_at_25_C_kJ_per_mol": {"ωB97M-V": -27.1, "PBE0-D3(BJ)": -22.9, "r²SCAN-D4": -27.8, "LC-ωPBE-D3(BJ)": -24.1, "CCSD(T)": -24.4, "ωB97M-V in C-PCM": -28.7}, "energy_without_thermal_terms_by_ωB97M-V_kJ_per_mol": -20.6}, "other_saddles_or_held_points": {"about": "These are the structures' own B3LYP-D4 energies, with no thermal terms, above the reactants' complex. None is on the paths above.", "list": [{"between": ["intermediate 1", "an adduct"], "is_a_saddle": true, "energy_kJ_per_mol": 7.9, "changing_bonds_ang": ["O–H 1.23", "O–H 1.19"]}, {"between": ["the reactants' complex", "an adduct"], "is_a_saddle": true, "energy_kJ_per_mol": 34.3, "changing_bonds_ang": ["Si–O 2.79"]}, {"between": ["the products' complex", "an adduct"], "is_a_saddle": true, "energy_kJ_per_mol": 39.5, "changing_bonds_ang": ["Si–N 2.47"]}, {"between": ["intermediate 7", "intermediate 2"], "is_a_saddle": true, "energy_kJ_per_mol": 40.7, "changing_bonds_ang": ["Si–O 2.09", "N–H 1.32", "O–H 1.03", "O–H 1.54", "O–H 1.20"]}, {"between": ["intermediate 2", "an adduct"], "is_a_saddle": true, "energy_kJ_per_mol": 47.2, "changing_bonds_ang": ["O–H 1.14", "O–H 1.06", "O–H 1.29", "O–H 1.46"]}, {"between": ["the reactants' complex", "an adduct"], "is_a_saddle": true, "energy_kJ_per_mol": 49.6, "changing_bonds_ang": ["Si–O 2.22"]}]}, "starts_in_the_search": 8673, "series": ["Si–NHSiH₃, with NH₂ or OH on the centre, in which what changes is the number of OH groups on the centre", "Si–NHSiH₃, with NH₂ or F on the centre, in which what changes is the number of F groups on the centre", "Si–NHSiH₃, with NH₂ or H on the centre, in which what changes is the number of H groups on the centre", "Si–NHSiH₃, with NH₂ or CH₃ on the centre, in which what changes is the number of CH₃ groups on the centre", "Si–NHSiH₃, with NH₂ or SiH₃ on the centre, in which what changes is the number of SiH₃ groups on the centre", "Si–NHSiH₃, with NH₂ or OSiH₃ on the centre, in which what changes is the number of OSiH₃ groups on the centre", "Si(NH₂)–NHSiH₃, with NH₂ or NHSiH₃ on the centre, in which what changes is the number of NHSiH₃ groups on the centre", "Si(NH₂)₃ bound to N, in which what changes is the group that leaves", "Si(NH₂)₃ bound to SiH₃ through a bridge, in which what changes is the bridge", "Si(NH₂)₃–NHSiH₃ with each etchant"], "structures_ang": {"the separate cluster": ["N -0.501 1.489 0.628", "Si 0.413 0.029 0.599", "N 2.025 0.571 0.354", "N 0.536 -1.035 1.945", "N -0.399 -0.903 -0.616", "Si -1.293 -0.331 -1.976", "H -0.137 2.301 1.121", "H -1.515 1.454 0.710", "H 2.795 -0.093 0.399", "H 2.219 1.297 -0.332", "H -0.263 -1.604 2.216", "H 1.068 -0.753 2.766", "H -0.229 -1.908 -0.598", "H -1.598 -1.494 -2.849", "H -0.539 0.672 -2.774", "H -2.581 0.309 -1.592"], "the reactants' complex": ["N -2.211 0.296 1.198", "Si -0.644 0.905 0.892", "N -0.474 0.669 -0.909", "N 0.628 -0.022 1.557", "N -0.391 2.549 1.251", "Si -1.492 3.818 1.690", "O 2.180 -2.184 -1.678", "C 1.029 -2.678 -1.539", "C 0.866 -4.188 -1.538", "O -0.026 -1.984 -1.377", "O 1.868 2.070 -1.793", "O 2.884 0.050 -0.295", "O -2.145 -2.524 0.278", "H -2.997 0.671 0.665", "H -2.489 0.189 2.175", "H -1.326 0.913 -1.428", "H -0.237 -0.338 -1.150", "H 0.985 0.258 2.470", "H 0.564 -1.039 1.508", "H 0.586 2.850 1.174", "H -2.867 3.270 1.644", "H -1.380 4.960 0.748", "H -1.213 4.331 3.056", "H 0.297 1.260 -1.294", "H 0.671 -4.514 -0.503", "H 1.769 -4.695 -1.903", "H -0.004 -4.482 -2.143", "H 2.360 1.396 -1.253", "H 2.015 2.915 -1.341", "H 2.627 -0.736 -0.843", "H 2.192 0.074 0.406", "H -2.234 -1.610 0.627", "H -1.390 -2.450 -0.352"], "saddle 1": ["N 0.465 -1.769 -2.607", "Si -0.648 -1.085 -1.209", "N 0.416 -1.514 0.075", "N -1.996 -2.011 -1.660", "N -0.534 0.579 -1.603", "Si -1.755 1.788 -1.768", "O -1.332 1.356 2.199", "C -0.148 1.234 2.635", "C 0.516 2.451 3.255", "O 0.520 0.162 2.550", "O 3.234 0.317 2.162", "O -2.169 -0.477 0.517", "O 3.043 -0.700 -0.480", "H 0.648 -2.776 -2.513", "H 0.061 -1.629 -3.540", "H 0.298 -1.004 0.961", "H 2.118 -1.031 -0.308", "H -2.075 -2.443 -2.577", "H -2.873 -2.017 -1.152", "H 0.423 0.915 -1.735", "H -1.916 2.643 -0.563", "H -1.404 2.683 -2.901", "H -3.054 1.129 -2.044", "H 3.572 -1.500 -0.620", "H 1.191 2.159 4.072", "H -0.226 3.175 3.617", "H 1.126 2.941 2.478", "H -1.843 0.208 1.182", "H 2.268 0.287 2.373", "H 0.491 -2.512 0.278", "H -3.078 -0.221 0.298", "H 1.384 -1.312 -2.615", "H 3.276 -0.025 1.243"], "intermediate 1": ["N -0.111 -2.693 -1.734", "Si -0.443 -0.831 -0.892", "N 1.031 -1.101 0.042", "N -1.986 -1.434 -0.401", "N -0.216 -0.159 -2.492", "Si -0.689 1.406 -3.029", "O -1.355 0.738 2.316", "C -0.320 0.796 3.126", "C -0.681 0.719 4.583", "O 0.842 0.901 2.725", "O 1.495 2.351 0.384", "O -0.768 0.745 -0.159", "O 3.012 0.477 -1.062", "H -0.166 -3.451 -1.046", "H -0.799 -2.909 -2.461", "H 1.050 -0.634 0.950", "H 2.313 -0.168 -0.735", "H -2.272 -2.406 -0.450", "H -2.583 -0.895 0.218", "H 0.105 -0.770 -3.240", "H 0.093 2.516 -2.423", "H -0.462 1.455 -4.499", "H -2.126 1.713 -2.788", "H 2.819 0.590 -2.005", "H 0.216 0.796 5.209", "H -1.196 -0.235 4.780", "H -1.385 1.528 4.829", "H -0.006 1.362 -0.151", "H 1.368 1.869 1.228", "H 1.372 -2.053 0.166", "H -1.089 0.746 1.310", "H 0.811 -2.768 -2.173", "H 2.125 1.795 -0.127"], "saddle 2": ["N -0.680 -1.875 -0.078", "Si -0.138 -0.719 -1.322", "N 1.254 -2.247 -1.841", "N -0.646 -0.849 -2.964", "N -1.278 0.596 -0.882", "Si -2.946 0.746 -1.220", "O 0.877 2.073 0.963", "C 0.321 2.082 2.084", "C -0.126 3.390 2.696", "O 0.061 1.024 2.769", "O 3.068 -1.094 0.802", "O 1.277 0.083 -0.853", "O 0.696 -1.212 2.081", "H -1.651 -1.743 0.203", "H 0.134 -1.499 1.242", "H 1.947 -1.887 -2.501", "H 1.777 -2.584 -1.029", "H -0.284 -1.506 -3.647", "H -1.188 -0.111 -3.403", "H -0.910 1.314 -0.259", "H -3.250 1.108 -2.637", "H -3.691 -0.522 -0.969", "H -3.536 1.809 -0.361", "H 2.536 -0.640 0.097", "H 0.375 4.242 2.220", "H -1.214 3.488 2.538", "H 0.053 3.396 3.781", "H 3.696 -0.427 1.120", "H 0.413 -0.120 2.347", "H 0.827 -3.068 -2.278", "H 1.123 0.826 -0.220", "H -0.536 -2.872 -0.240", "H 1.639 -1.201 1.761"], "intermediate 2": ["N -2.001 0.742 -1.683", "Si -1.535 -0.489 -0.189", "N -1.126 -1.781 1.241", "N -3.201 -0.842 -0.021", "N -0.775 0.826 0.704", "Si -1.626 2.125 1.477", "O 1.996 -1.601 -0.425", "C 2.356 -1.278 0.756", "C 3.682 -0.555 0.909", "O 1.655 -1.497 1.778", "O 0.832 2.111 -1.400", "O -0.524 -1.276 -1.243", "O 2.552 0.140 -2.402", "H -1.162 1.250 -1.986", "H -2.341 0.221 -2.497", "H -0.106 -1.791 1.460", "H -1.613 -1.571 2.118", "H -3.933 -0.434 -0.593", "H -3.575 -1.503 0.653", "H 0.015 0.508 1.274", "H -2.396 1.707 2.680", "H -2.584 2.707 0.505", "H -0.654 3.164 1.899", "H 2.446 -0.539 -1.684", "H 4.059 -0.618 1.938", "H 4.429 -0.949 0.204", "H 3.520 0.507 0.661", "H 1.454 1.431 -1.746", "H 0.393 1.687 -0.630", "H -1.384 -2.737 0.980", "H 0.379 -1.514 -0.901", "H -2.712 1.448 -1.469", "H 3.484 0.401 -2.368"], "saddle 3": ["N 1.031 -1.142 -1.440", "Si 0.641 -0.834 0.474", "N -0.114 -0.387 2.257", "N 2.104 -1.634 1.052", "N 1.189 0.833 0.307", "Si 0.450 2.380 0.417", "O -2.922 -0.997 0.699", "C -2.668 0.042 0.030", "C -3.796 0.961 -0.394", "O -1.485 0.377 -0.301", "O 4.117 -1.410 -0.847", "O -0.467 -2.101 0.372", "O -0.908 0.755 -2.894", "H 4.729 -0.738 -0.511", "H 1.989 -0.877 -1.690", "H -0.991 0.138 2.207", "H -0.315 -1.239 2.789", "H 1.982 -2.620 1.288", "H 2.541 -1.182 1.857", "H 2.106 0.876 -0.141", "H 1.528 3.363 0.729", "H -0.539 2.435 1.521", "H -0.206 2.889 -0.818", "H 0.401 -0.591 -2.040", "H -4.781 0.517 -0.198", "H -3.708 1.906 0.168", "H -3.699 1.208 -1.462", "H 3.424 -1.508 -0.128", "H -1.187 0.751 -1.943", "H 0.534 0.174 2.817", "H -1.402 -1.839 0.550", "H 0.915 -2.125 -1.701", "H -0.493 1.620 -3.025"], "intermediate 3": ["N 0.325 -0.912 -1.788", "Si 0.104 -0.763 0.194", "N -0.390 -0.498 2.096", "N 1.672 -1.580 0.572", "N 0.905 0.883 0.141", "Si 0.144 2.367 -0.304", "O -2.883 -1.236 -1.170", "C -2.612 -0.101 -0.742", "C -3.577 1.050 -0.873", "O -1.492 0.200 -0.162", "O 3.286 -1.687 -1.612", "O -0.745 -2.272 0.198", "O 1.957 1.423 2.711", "H 3.911 -0.951 -1.528", "H 1.317 -1.020 -2.033", "H -1.238 0.066 2.197", "H -0.577 -1.398 2.543", "H 1.561 -2.534 0.914", "H 2.244 -1.084 1.257", "H 1.854 0.818 -0.232", "H 1.218 3.401 -0.376", "H -0.833 2.828 0.713", "H -0.529 2.387 -1.634", "H -0.020 -0.090 -2.291", "H -4.539 0.716 -1.280", "H -3.723 1.525 0.108", "H -3.138 1.808 -1.540", "H 2.735 -1.660 -0.758", "H 1.630 1.267 1.783", "H 0.345 -0.029 2.637", "H -1.584 -2.212 -0.298", "H -0.162 -1.724 -2.178", "H 2.833 1.010 2.735"], "saddle 4": ["N -1.893 1.128 0.707", "Si -0.280 0.311 0.008", "N -0.579 1.330 -1.679", "N -1.307 -1.044 -0.645", "N 0.054 -0.615 1.657", "Si 1.430 -0.072 2.633", "O 2.618 1.184 -1.166", "C 2.334 -0.023 -1.158", "C 3.305 -1.078 -1.618", "O 1.187 -0.491 -0.754", "O -2.066 -0.346 3.041", "O 0.607 1.666 0.615", "O -3.055 -0.260 -2.568", "H -2.589 -1.160 2.997", "H -1.757 2.120 0.918", "H 0.163 1.169 -2.365", "H -0.598 2.340 -1.514", "H -1.922 -1.448 0.065", "H -0.748 -1.821 -0.999", "H 0.143 -1.617 1.459", "H 2.663 0.116 1.840", "H 1.697 -1.155 3.619", "H 1.077 1.149 3.385", "H -2.853 -0.743 -3.382", "H 4.226 -0.626 -2.005", "H 2.834 -1.701 -2.394", "H 3.542 -1.738 -0.768", "H -2.170 0.651 1.604", "H -0.913 -0.555 2.329", "H -1.458 1.072 -2.147", "H 1.413 1.827 0.089", "H -2.692 1.060 0.070", "H -2.413 -0.630 -1.873"], "intermediate 4": ["N 0.523 -0.702 -1.691", "Si 0.260 -0.391 0.198", "N 1.130 1.337 0.026", "N 1.833 -1.115 0.657", "N -0.209 0.175 2.068", "Si -1.272 -0.983 2.954", "O -2.720 -0.902 -1.032", "C -2.419 0.261 -0.725", "C -3.385 1.406 -0.880", "O -1.258 0.602 -0.243", "O 3.855 -0.775 -1.322", "O -0.615 -1.850 0.395", "O 2.381 1.189 -2.384", "H 3.173 -0.973 -0.626", "H 1.180 -0.006 -2.139", "H 0.466 2.112 0.090", "H 1.837 1.495 0.750", "H 1.760 -2.089 0.949", "H 2.362 -0.628 1.381", "H -0.668 1.093 2.040", "H -1.520 -0.357 4.278", "H -0.554 -2.253 3.158", "H -2.555 -1.109 2.244", "H -0.347 -0.699 -2.229", "H -4.329 1.069 -1.324", "H -3.576 1.850 0.110", "H -2.930 2.189 -1.506", "H 3.431 -0.024 -1.822", "H 0.650 0.330 2.610", "H 1.630 1.435 -0.906", "H -1.455 -1.840 -0.106", "H 0.938 -1.628 -1.824", "H 2.404 1.779 -3.150"], "saddle 5": ["N 0.462 -0.793 -1.712", "Si 0.285 -0.371 0.196", "N 1.153 1.272 -0.056", "N 1.842 -1.147 0.645", "N -0.181 0.201 2.071", "Si -1.267 -0.928 2.959", "O -2.680 -0.910 -1.096", "C -2.409 0.253 -0.752", "C -3.402 1.377 -0.890", "O -1.264 0.606 -0.251", "O 3.786 -0.819 -1.382", "O -0.612 -1.825 0.433", "O 2.322 1.328 -2.278", "H 3.122 -1.024 -0.667", "H 0.979 -0.078 -2.245", "H 0.511 2.064 -0.001", "H 1.869 1.438 0.655", "H 1.744 -2.103 0.984", "H 2.406 -0.646 1.333", "H -0.614 1.131 2.031", "H -1.517 -0.288 4.277", "H -0.576 -2.209 3.188", "H -2.551 -1.042 2.247", "H -0.444 -0.929 -2.168", "H -4.338 1.026 -1.340", "H -3.603 1.803 0.106", "H -2.967 2.179 -1.506", "H 3.404 -0.005 -1.794", "H 0.685 0.342 2.604", "H 1.755 1.365 -1.168", "H -1.443 -1.829 -0.080", "H 0.975 -1.672 -1.823", "H 2.569 2.232 -2.520"], "intermediate 5": ["N -2.159 0.723 0.292", "Si -0.465 0.247 -0.128", "N -0.539 0.959 -1.980", "N -0.999 -1.409 -0.666", "N -0.051 -0.465 1.722", "Si 0.872 0.637 2.793", "O 2.455 1.479 -1.022", "C 2.380 0.248 -0.856", "C 3.582 -0.648 -1.017", "O 1.287 -0.369 -0.533", "O -2.934 -0.187 2.735", "O 0.145 1.780 0.407", "O -1.855 -1.524 -3.230", "H -2.820 0.538 3.367", "H -2.311 1.732 0.283", "H 0.374 1.260 -2.331", "H -1.143 1.784 -2.013", "H -1.775 -1.765 -0.104", "H -0.263 -2.112 -0.614", "H 0.445 -1.356 1.615", "H 2.150 1.016 2.165", "H 1.183 -0.148 4.019", "H 0.031 1.781 3.188", "H -1.237 -2.098 -3.706", "H 4.460 -0.079 -1.347", "H 3.356 -1.446 -1.740", "H 3.797 -1.133 -0.051", "H -2.687 0.209 1.833", "H -0.946 -0.703 2.173", "H -0.918 0.281 -2.653", "H 0.994 2.000 -0.022", "H -2.869 0.312 -0.315", "H -1.540 -1.544 -2.261"], "saddle 6": ["N -2.010 1.098 0.540", "Si -0.472 0.654 -0.266", "N -0.940 1.246 -2.029", "N -0.983 -1.044 -0.409", "N 0.640 -0.120 1.987", "Si 1.206 -1.756 2.144", "O 2.781 1.360 -0.223", "C 2.393 0.395 -0.906", "C 3.361 -0.469 -1.673", "O 1.152 0.041 -1.017", "O -2.127 0.432 3.203", "O 0.254 2.090 0.249", "O -2.624 -1.203 -2.618", "H -2.262 1.262 3.682", "H -2.196 2.100 0.573", "H -0.137 1.273 -2.665", "H -1.334 2.192 -2.007", "H -1.556 -1.374 0.367", "H -0.248 -1.727 -0.576", "H -0.142 0.125 2.604", "H 0.025 -2.651 2.139", "H 1.976 -2.014 3.392", "H 2.090 -2.076 0.998", "H -2.067 -1.225 -1.780", "H 4.389 -0.100 -1.571", "H 3.072 -0.490 -2.735", "H 3.297 -1.502 -1.296", "H -2.099 0.696 2.228", "H 1.354 0.604 2.079", "H -1.645 0.630 -2.462", "H 1.233 2.066 0.186", "H -2.844 0.640 0.171", "H -3.540 -1.153 -2.308"], "the products' complex": ["N -0.978 1.092 0.695", "Si 0.489 0.214 0.542", "N 0.773 0.995 -1.230", "N 0.551 -1.391 -0.151", "N -1.465 0.149 -3.033", "Si -2.635 1.408 -3.257", "O 1.860 0.044 3.517", "C 0.786 -0.556 3.333", "C 0.121 -1.343 4.432", "O 0.151 -0.560 2.202", "O 4.182 0.616 -0.516", "O 1.932 0.926 1.021", "O -2.075 -2.028 -0.929", "H 4.517 1.507 -0.694", "H -1.627 0.905 1.453", "H 1.671 0.715 -1.636", "H 0.791 2.018 -1.185", "H 0.781 -2.150 0.489", "H 1.070 -1.522 -1.018", "H -1.744 -0.637 -2.432", "H -2.009 2.480 -4.070", "H -2.994 1.935 -1.917", "H -3.896 0.995 -3.936", "H -2.043 -2.930 -1.280", "H 0.707 -1.304 5.358", "H 0.001 -2.389 4.108", "H -0.887 -0.939 4.608", "H 3.390 0.756 0.057", "H -1.024 -0.220 -3.876", "H 0.029 0.732 -1.912", "H 2.138 0.734 1.969", "H -1.424 1.584 -0.073", "H -1.140 -1.833 -0.638"], "saddle 7": ["N -0.230 0.809 1.634", "Si -0.824 -0.600 0.765", "N -0.285 -1.670 2.467", "N -2.400 -1.260 0.990", "N -1.268 0.379 -0.773", "Si -2.632 1.476 -0.866", "O 0.810 1.724 -1.312", "C 1.469 1.460 -2.407", "C 0.908 0.388 -3.314", "O 2.511 2.065 -2.683", "O 2.557 0.863 1.440", "O 0.326 -1.475 -0.081", "O 2.718 -1.863 1.299", "H 1.555 0.874 1.487", "H -0.504 1.724 1.279", "H 0.698 -1.534 2.722", "H -0.839 -1.426 3.293", "H -2.636 -1.960 1.687", "H -3.123 -1.189 0.281", "H -0.128 1.092 -1.104", "H -2.569 2.402 0.289", "H -3.937 0.766 -0.849", "H -2.548 2.259 -2.125", "H 2.801 -0.876 1.343", "H 1.521 0.285 -4.217", "H 0.881 -0.571 -2.774", "H -0.128 0.636 -3.593", "H 2.762 1.261 0.580", "H -1.313 -0.282 -1.555", "H -0.405 -2.676 2.321", "H 1.142 -1.747 0.392", "H -0.340 0.823 2.647", "H 3.451 -2.158 0.738"], "intermediate 6": ["N 1.618 -0.638 -1.939", "Si 1.484 -0.472 -0.206", "N 2.779 -1.964 0.001", "N 2.507 0.545 0.737", "N 0.182 1.004 -0.426", "Si 0.692 2.626 -0.995", "O -1.237 1.287 1.983", "C -2.094 0.369 2.083", "C -3.198 0.485 3.117", "O -2.089 -0.677 1.350", "O -0.716 -2.113 -2.761", "O 0.366 -1.462 0.521", "O -2.383 -0.342 -1.350", "H 2.428 -1.118 -2.326", "H 1.417 0.165 -2.532", "H 2.468 -2.802 -0.500", "H 2.873 -2.238 0.984", "H 3.344 0.196 1.196", "H 2.168 1.377 1.211", "H -0.299 1.125 0.503", "H 1.640 2.464 -2.116", "H 1.322 3.320 0.146", "H -0.514 3.357 -1.444", "H -0.527 -1.119 0.780", "H -3.122 1.416 3.694", "H -3.150 -0.377 3.801", "H -4.176 0.443 2.611", "H -1.395 -1.569 -2.308", "H -0.578 0.649 -1.029", "H 3.722 -1.749 -0.339", "H 0.129 -1.674 -2.495", "H -2.385 -0.475 -0.371", "H -3.274 -0.039 -1.579"], "saddle 8": ["N 0.496 -0.885 -1.678", "Si 0.486 -0.581 0.257", "N 1.058 1.072 -0.066", "N 1.986 -1.397 0.655", "N 0.009 -0.034 2.189", "Si -1.499 0.870 2.567", "O -2.947 -1.202 -0.626", "C -2.750 0.046 -0.700", "C -3.905 0.952 -1.081", "O -1.636 0.592 -0.432", "O 3.747 -1.547 -1.564", "O -0.597 -1.848 0.451", "O 3.350 1.255 -1.621", "H 3.119 -1.639 -0.800", "H -0.297 -0.413 -2.124", "H 0.405 1.621 -0.625", "H 1.263 1.635 0.760", "H 1.878 -2.275 1.161", "H 2.673 -0.830 1.152", "H 0.812 0.471 2.587", "H -1.533 1.055 4.039", "H -2.655 0.055 2.156", "H -1.435 2.189 1.914", "H 0.408 -1.882 -1.893", "H -4.705 0.397 -1.588", "H -4.316 1.388 -0.154", "H -3.558 1.783 -1.712", "H 3.741 -0.575 -1.703", "H -0.008 -0.929 2.692", "H 2.542 1.196 -1.024", "H -1.494 -1.718 0.044", "H 1.347 -0.551 -2.138", "H 4.015 1.727 -1.097"], "intermediate 7": ["N -2.011 -0.267 0.281", "Si -0.269 -1.151 0.599", "N 0.067 0.331 1.878", "N -0.818 -2.534 -0.715", "N 1.332 -1.903 0.866", "Si 2.756 -1.486 0.015", "O -1.748 2.581 0.047", "C -0.618 3.114 -0.133", "C -0.532 4.618 -0.334", "O 0.474 2.460 -0.164", "O 0.364 -0.202 -0.719", "O -1.101 -2.036 1.846", "O 0.299 -0.969 -3.260", "H -2.694 -0.473 1.016", "H -1.914 0.769 0.219", "H -0.730 0.538 2.486", "H 0.331 1.208 1.405", "H -1.815 -2.769 -0.692", "H -0.585 -2.289 -1.685", "H 1.437 -2.629 1.573", "H 3.869 -2.303 0.586", "H 2.735 -1.783 -1.446", "H 3.171 -0.061 0.151", "H 1.169 -1.354 -3.444", "H 0.224 5.045 0.343", "H -0.198 4.821 -1.364", "H -1.500 5.110 -0.168", "H 0.372 -0.622 -2.328", "H 0.392 0.775 -0.579", "H 0.843 0.068 2.490", "H -0.544 -2.657 2.333", "H -2.443 -0.550 -0.602", "H -0.314 -3.399 -0.502"], "saddle 9": ["N -1.212 -0.514 0.176", "Si -0.022 0.922 -0.440", "N 1.551 1.903 -1.057", "N -0.222 0.269 -2.114", "N -1.183 2.248 -0.509", "Si -2.156 2.795 -1.809", "O 1.497 -2.141 2.027", "C 0.671 -1.837 2.935", "C 0.570 -2.727 4.162", "O -0.099 -0.828 2.878", "O 1.552 -0.761 -0.251", "O 0.524 1.202 1.145", "O 1.106 -2.049 -2.691", "H -2.193 -0.233 0.092", "H -1.103 -1.385 -0.353", "H 2.365 1.286 -1.131", "H 1.434 2.366 -1.963", "H -1.174 -0.035 -2.327", "H 0.053 0.900 -2.868", "H -1.273 2.781 0.354", "H -1.365 3.207 -3.005", "H -3.123 1.771 -2.298", "H -2.937 3.975 -1.352", "H 0.451 -2.762 -2.693", "H 0.633 -2.116 5.075", "H -0.419 -3.215 4.164", "H 1.351 -3.499 4.175", "H 1.501 -1.425 -0.968", "H 1.523 -1.265 0.614", "H 1.793 2.631 -0.380", "H 0.374 0.483 1.800", "H -1.041 -0.748 1.167", "H 0.573 -1.202 -2.558"], "saddle 10": ["N -1.623 -0.523 -0.064", "Si -0.134 0.746 -0.382", "N 1.526 1.720 -0.821", "N -0.199 0.218 -2.199", "N -1.196 2.161 -0.633", "Si -1.964 2.831 -2.005", "O 0.738 -2.304 1.869", "C 0.964 -1.783 3.011", "C 1.004 -2.724 4.201", "O 1.146 -0.549 3.185", "O 1.018 -0.743 -0.110", "O 0.013 1.102 1.284", "O 1.219 -1.832 -2.415", "H -2.497 -0.193 -0.484", "H -1.460 -1.472 -0.412", "H 2.288 1.120 -1.151", "H 1.386 2.450 -1.525", "H -1.145 0.007 -2.526", "H 0.163 0.922 -2.847", "H -1.372 2.676 0.228", "H -1.010 3.224 -3.085", "H -2.931 1.899 -2.659", "H -2.713 4.047 -1.593", "H 0.650 -2.607 -2.530", "H 1.225 -2.190 5.134", "H 0.032 -3.235 4.292", "H 1.765 -3.502 4.031", "H 1.179 -1.326 -0.931", "H 0.888 -1.358 0.713", "H 1.867 2.190 0.022", "H 0.487 0.482 1.881", "H -1.800 -0.605 0.941", "H 0.484 -0.845 -2.419"]}, "run_times": ["search by a learned potential (OrbMol-v2) plus a model of solvation (33 atoms): 888 s on 32 vCPUs (Intel Xeon).", "convergence of saddles, with the descents to their ends, by B3LYP-D4 in C-PCM water, in PySCF, 16 runs (33 atoms): 298 to 1,341 s each on 16 vCPUs (AMD EPYC, Intel Xeon).", "relaxation of the lowest candidates by B3LYP-D4 in C-PCM water, in PySCF, 10 runs (33 atoms): 98 to 953 s each on 16 vCPUs (AMD EPYC, Intel Xeon).", "vibrations by B3LYP-D4 in C-PCM water, in PySCF, 19 runs (33 atoms): 678 to 1,620 s each on 32 vCPUs (AMD EPYC, Intel Xeon).", "def2-TZVPD single points in PySCF, in four functionals in SMD water, and in ωB97M-V also in C-PCM and a vacuum, 21 runs (33 atoms): 665 to 1,090 s each on 8 vCPUs (AMD EPYC, Intel Xeon).", "search by a learned potential (OrbMol-v2) plus a model of solvation, 4 runs (16 to 17 atoms): 194 to 685 s each on 16 vCPUs (AMD EPYC, Intel Xeon).", "relaxation of the lowest candidates by B3LYP-D4 in C-PCM water, in PySCF, 5 runs (7 to 17 atoms): 19 to 272 s each on 4 vCPUs (AMD EPYC, Intel Xeon).", "vibrations by B3LYP-D4 in C-PCM water, in PySCF, 3 runs (16 to 17 atoms): 131 to 174 s each on 16 vCPUs (AMD EPYC, Intel Xeon).", "search by a learned potential (OrbMol-v2) plus a model of solvation, 2 runs (7 to 8 atoms): 22 s each on 4 vCPUs (AMD EPYC).", "vibrations by B3LYP-D4 in C-PCM water, in PySCF, 2 runs (7 to 8 atoms): 32 to 50 s each on 4 vCPUs (AMD EPYC).", "ωB97M-V/def2-QZVPPD single point in SMD water, in PySCF, 19 runs (33 atoms): 223 to 696 s each on 32 vCPUs (AMD EPYC, Intel Xeon).", "def2-TZVPD single points in PySCF, in four functionals in SMD water, and in ωB97M-V also in C-PCM and a vacuum, 5 runs (7 to 17 atoms): 44 to 500 s each on 4 vCPUs (AMD EPYC).", "ωB97M-V/def2-QZVPPD single point in SMD water, in PySCF, 2 runs (16 to 17 atoms): 173 to 196 s each on 4 vCPUs (AMD EPYC, Intel Xeon)."]}